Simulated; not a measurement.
{"formula": "Nb3WCr8", "space_group": "P3m1", "property": "magnetic moments under pressure", "method": {"name": "r²SCAN, from cells of slightly less and more volume with the shape and atoms relaxed, at 0 K", "program": "dft", "known_error": "In our tests of r²SCAN on three strongly magnetic metals, the net moment's fall with pressure was within 12% of the measured one in two of them, but three times too small in YFe₂, and in 29 crystals whose d ln m/d ln V was 1 or more, another meta-GGA found no magnetic order in half, and typically differed by a factor of two in the rest."}, "notes": ["The values leave out spin–orbit coupling.", "The remaining notes are on the crystal's structure and ground state.", "r²SCAN puts the magnetic metals Cr, Fe and Co too low in energy beside many of their compounds, so one that has been made can seem unstable, most of all where that element is among its competing phases."], "caution": "The crystal's structure or ground state is in some doubt; see the notes after the results.", "structure": {"cell": {"a": 4.863, "c": 7.98}, "sites": [["Nb", "1a", 0, 0, 0], ["Nb", "1a", 0, 0, 0.3823], ["Nb", "1b", "1/3", "2/3", 0.5055], ["W", "1b", "1/3", "2/3", 0.8858], ["Cr", "1c", "2/3", "1/3", 0.4448], ["Cr", "1c", "2/3", "1/3", 0.9412], ["Cr", "3d", 0.4965, 0.5035, 0.1908], ["Cr", "3d", 0.8367, 0.1633, 0.6957]], "relaxed_in": "r²SCAN", "starting_structure": "a calculated one from the Alexandria database"}, "values": {"log_moment_slope_with_log_volume": 33.8, "hydrostatic_bulk_modulus_GPa": 202}, "ground_state": {"method": "r²SCAN", "program": "dft", "energy_above_hull_meV_per_atom": 210, "magnetic_order": "antiferromagnetic", "kind_of_order_is_decided_in_this_method": false}, "notes_on_the_results": {"notes": ["With 2% less and more volume (steps of 0.02 in ln V), and the shape and atoms relaxed, in the same magnetic order, the pressure changes by +4.36 and −3.72 GPa, which is a bulk modulus of 202 GPa. Each 1% of volume changes a by 0.35% and c by 0.29%.", "The integral of the spin density's size, which is 0.35 μB per atom, changes by −81.92% when squeezed and by +53.42% when stretched, so d ln m/d ln V is 33.83.", "The remaining notes are on the crystal's structure and ground state.", "The magnetic order is undecided, since the lowest states are too close to rank with confidence. DFT often gives a metal weak moments that the real one lacks, so this one's may not be real."]}, "run_times": {"this_property": ["r²SCAN relaxation in a fixed cell, 11 runs (24 atoms, 288 k-points, spin-polarised): from 3.3 min (2 steps) to 15 min (3 steps) on 16 vCPUs (Intel Xeon), summing to 81 min."]}}